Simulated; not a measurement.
{"series": "A free film of tetragonal (P4₂/nmc) HfO2 with (101) faces, 2 layers of cations thick, at its crystal's own lattice, with both faces ended alike", "what_changes": "the ending", "about": "These values are gathered from the members' own records, and the series may have further members that aren't given here. A pair of members is compared in the methods that have both. The methods disagree on it if two put it in opposite orders, each by more than any stated margin, and it's otherwise too close to tell if one is within that margin. Signs are counted likewise. A percentage is null where the mean size is within the margin. Agreement between methods doesn't show that they're right.", "quantities": [{"quantity": "the film's gap, in eV", "methods_and_checks": [{"for": ["bare"], "about": "Single points, in VASP unless another code is named, on r²SCAN+rVV10 structures that the learned potential PET-MAD searched, at 0 K with static nuclei. One-shot HSE06 is HSE06's energy and levels on r²SCAN+rVV10's orbitals, without self-consistency. The crystals' ionisation energies in HSE06, one-shot or self-consistent, against 9 from photoemission on oxides and GaN: 7% off on average (our mark is 10%), and 3 are too large in size; the changes between them are 71% off (mark 50%), and 24 of 27 go the right way. This missed our marks. A search with twice the effort, from another seed, found a lower form, by over 0.02 J/m², in 0 of 40 bare films that keep their phase. The largest gain was 0.00 J/m², or 0% of their mean surface energy. The records give the forms so found, but a film with no such start may have missed as much. One-shot gaps are wider than self-consistent ones by 10% in TiO2, 32% in CeO2, and within 5% of them in our other compounds that had both."}, {"for": ["4 × (H2O taken up) on each face"], "about": "Single points, in VASP unless another code is named, on r²SCAN+rVV10 structures that the learned potential PET-MAD searched, at 0 K with static nuclei. One-shot HSE06 is HSE06's energy and levels on r²SCAN+rVV10's orbitals, without self-consistency. The crystals' ionisation energies in HSE06, one-shot or self-consistent, against 9 from photoemission on oxides and GaN: 7% off on average (our mark is 10%), and 3 are too large in size; the changes between them are 71% off (mark 50%), and 24 of 27 go the right way. This missed our marks. A search with twice the effort, from another seed, found a lower form, by over 0.02 J/m², in 3 of 34 films with an ending or moved ions that keep their phase. The largest gain was 0.09 J/m², or 8% of their mean surface energy. The records give the forms so found, but a film with no such start may have missed as much. With hydrogen on the faces, the levels depend on which of several nearly tied arrangements is lowest. In 33 of our first 94 watered films with several forms, those within 0.1 eV of each other differed by over 0.5 eV in the vacuum's step, and by up to 1.9 eV, or 30% of an ionisation energy. One-shot gaps are wider than self-consistent ones by 10% in TiO2, 32% in CeO2, and within 5% of them in our other compounds that had both."}, {"for": ["4 × (O replaced by 2 F) on each face"], "about": "Single points, in VASP unless another code is named, on r²SCAN+rVV10 structures that the learned potential PET-MAD searched, at 0 K with static nuclei. One-shot HSE06 is HSE06's energy and levels on r²SCAN+rVV10's orbitals, without self-consistency. The crystals' ionisation energies in HSE06, one-shot or self-consistent, against 9 from photoemission on oxides and GaN: 7% off on average (our mark is 10%), and 3 are too large in size; the changes between them are 71% off (mark 50%), and 24 of 27 go the right way. This missed our marks. A search with twice the effort, from another seed, found a lower form, by over 0.02 J/m², in 3 of 34 films with an ending or moved ions that keep their phase. The largest gain was 0.09 J/m², or 8% of their mean surface energy. The records give the forms so found, but a film with no such start may have missed as much. One-shot gaps are wider than self-consistent ones by 10% in TiO2, 32% in CeO2, and within 5% of them in our other compounds that had both."}], "members": [{"member": "bare", "r²SCAN+rVV10": 4.97, "one-shot HSE06": 6.24, "HSE06": 6.09}, {"member": "4 × (H2O taken up) on each face", "note": "A film that we count as having left this phase is 0.05 J/m² lower in r²SCAN+rVV10.", "r²SCAN+rVV10": 4.91, "one-shot HSE06": 5.69, "HSE06": 5.64}, {"member": "4 × (O replaced by 2 F) on each face", "note": "It has left its phase, as it was cut.", "r²SCAN+rVV10": 5.84, "one-shot HSE06": 7.19, "HSE06": 7.09}], "agreement": {"margin": 0.05, "all methods": {"on_each_member's_sign": {"agree": 3, "disagree": 0}, "on_each_pair's_order": {"agree": 3, "disagree": 0}}, "one-shot HSE06 against r²SCAN+rVV10": {"on_each_member's_sign": {"agree": 3, "disagree": 0}, "on_each_pair's_order": {"agree": 3, "disagree": 0}, "mean_difference": 1.13, "mean_absolute_difference_as_percent_of_the_mean_size": 21.6, "mean_absolute_difference_in_changes_between_members_as_percent_of_their_mean_size": 61.3}, "HSE06 against r²SCAN+rVV10": {"on_each_member's_sign": {"agree": 3, "disagree": 0}, "on_each_pair's_order": {"agree": 3, "disagree": 0}, "mean_difference": 1.03, "mean_absolute_difference_as_percent_of_the_mean_size": 19.7, "mean_absolute_difference_in_changes_between_members_as_percent_of_their_mean_size": 55.9}}}, {"quantity": "the crystal's ionisation energy through the film's faces, as their mean, in eV", "methods_and_checks": [{"for": ["bare"], "about": "Single points, in VASP unless another code is named, on r²SCAN+rVV10 structures that the learned potential PET-MAD searched, at 0 K with static nuclei. One-shot HSE06 is HSE06's energy and levels on r²SCAN+rVV10's orbitals, without self-consistency. The crystals' ionisation energies in HSE06, one-shot or self-consistent, against 9 from photoemission on oxides and GaN: 7% off on average (our mark is 10%), and 3 are too large in size; the changes between them are 71% off (mark 50%), and 24 of 27 go the right way. This missed our marks. A search with twice the effort, from another seed, found a lower form, by over 0.02 J/m², in 0 of 40 bare films that keep their phase. The largest gain was 0.00 J/m², or 0% of their mean surface energy. The records give the forms so found, but a film with no such start may have missed as much. One-shot gaps are wider than self-consistent ones by 10% in TiO2, 32% in CeO2, and within 5% of them in our other compounds that had both."}, {"for": ["4 × (H2O taken up) on each face"], "about": "Single points, in VASP unless another code is named, on r²SCAN+rVV10 structures that the learned potential PET-MAD searched, at 0 K with static nuclei. One-shot HSE06 is HSE06's energy and levels on r²SCAN+rVV10's orbitals, without self-consistency. The crystals' ionisation energies in HSE06, one-shot or self-consistent, against 9 from photoemission on oxides and GaN: 7% off on average (our mark is 10%), and 3 are too large in size; the changes between them are 71% off (mark 50%), and 24 of 27 go the right way. This missed our marks. A search with twice the effort, from another seed, found a lower form, by over 0.02 J/m², in 3 of 34 films with an ending or moved ions that keep their phase. The largest gain was 0.09 J/m², or 8% of their mean surface energy. The records give the forms so found, but a film with no such start may have missed as much. With hydrogen on the faces, the levels depend on which of several nearly tied arrangements is lowest. In 33 of our first 94 watered films with several forms, those within 0.1 eV of each other differed by over 0.5 eV in the vacuum's step, and by up to 1.9 eV, or 30% of an ionisation energy. One-shot gaps are wider than self-consistent ones by 10% in TiO2, 32% in CeO2, and within 5% of them in our other compounds that had both."}, {"for": ["4 × (O replaced by 2 F) on each face"], "about": "Single points, in VASP unless another code is named, on r²SCAN+rVV10 structures that the learned potential PET-MAD searched, at 0 K with static nuclei. One-shot HSE06 is HSE06's energy and levels on r²SCAN+rVV10's orbitals, without self-consistency. The crystals' ionisation energies in HSE06, one-shot or self-consistent, against 9 from photoemission on oxides and GaN: 7% off on average (our mark is 10%), and 3 are too large in size; the changes between them are 71% off (mark 50%), and 24 of 27 go the right way. This missed our marks. A search with twice the effort, from another seed, found a lower form, by over 0.02 J/m², in 3 of 34 films with an ending or moved ions that keep their phase. The largest gain was 0.09 J/m², or 8% of their mean surface energy. The records give the forms so found, but a film with no such start may have missed as much. One-shot gaps are wider than self-consistent ones by 10% in TiO2, 32% in CeO2, and within 5% of them in our other compounds that had both."}], "members": [{"member": "bare", "r²SCAN+rVV10": 7.73, "one-shot HSE06": 8.44, "HSE06": 8.41}, {"member": "4 × (H2O taken up) on each face", "note": "A film that we count as having left this phase is 0.05 J/m² lower in r²SCAN+rVV10.", "r²SCAN+rVV10": 5.88, "one-shot HSE06": 6.59, "HSE06": 6.6}, {"member": "4 × (O replaced by 2 F) on each face", "note": "It has left its phase, as it was cut."}], "agreement": {"margin": 0.05, "all methods": {"on_each_member's_sign": {"agree": 2, "disagree": 0}, "on_each_pair's_order": {"agree": 1, "disagree": 0}}, "one-shot HSE06 against r²SCAN+rVV10": {"on_each_member's_sign": {"agree": 2, "disagree": 0}, "on_each_pair's_order": {"agree": 1, "disagree": 0}, "mean_difference": 0.71, "mean_absolute_difference_as_percent_of_the_mean_size": 10.4, "mean_absolute_difference_in_changes_between_members_as_percent_of_their_mean_size": 0.0}, "HSE06 against r²SCAN+rVV10": {"on_each_member's_sign": {"agree": 2, "disagree": 0}, "on_each_pair's_order": {"agree": 1, "disagree": 0}, "mean_difference": 0.7, "mean_absolute_difference_as_percent_of_the_mean_size": 10.3, "mean_absolute_difference_in_changes_between_members_as_percent_of_their_mean_size": 2.2}}}, {"quantity": "the mean surface stress, in N/m", "methods_and_checks": [{"for": ["bare"], "about": "Single points, in VASP unless another code is named, on r²SCAN+rVV10 structures that the learned potential PET-MAD searched, at 0 K with static nuclei. One-shot HSE06 is HSE06's energy and levels on r²SCAN+rVV10's orbitals, without self-consistency. It hasn't been checked against measurements. A search with twice the effort, from another seed, found a lower form, by over 0.02 J/m², in 0 of 40 bare films that keep their phase. The largest gain was 0.00 J/m², or 0% of their mean surface energy. The records give the forms so found, but a film with no such start may have missed as much."}, {"for": ["4 × (H2O taken up) on each face", "4 × (O replaced by 2 F) on each face"], "about": "Single points, in VASP unless another code is named, on r²SCAN+rVV10 structures that the learned potential PET-MAD searched, at 0 K with static nuclei. One-shot HSE06 is HSE06's energy and levels on r²SCAN+rVV10's orbitals, without self-consistency. It hasn't been checked against measurements. A search with twice the effort, from another seed, found a lower form, by over 0.02 J/m², in 3 of 34 films with an ending or moved ions that keep their phase. The largest gain was 0.09 J/m², or 8% of their mean surface energy. The records give the forms so found, but a film with no such start may have missed as much."}], "members": [{"member": "bare", "r²SCAN+rVV10": 6.0}, {"member": "4 × (H2O taken up) on each face", "note": "A film that we count as having left this phase is 0.05 J/m² lower in r²SCAN+rVV10.", "r²SCAN+rVV10": 0.18}, {"member": "4 × (O replaced by 2 F) on each face", "note": "It has left its phase, as it was cut."}]}]}